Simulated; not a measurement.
{"formula": "ZnCrO(PO4)", "space_group": "C2/c", "property": "effective masses", "method": {"name": "r²SCAN+U without spin–orbit coupling or phonons, as the bare bands' conductivity masses, averaged over each edge's carriers at 300 K", "program": "The DFT code and BoltzTraP2 26.3.1"}, "notes": ["A carrier's mass is the harmonic mean over directions.", "The distance to the next band is the least at one k-point, among the states within 0.1 eV of the edge.", "The moments are held in their order, which a real crystal may have lost at 300 K. Another order, even of nearly the same energy, can halve or double a heavy mass.", "These masses can depend strongly on the U, and with the same U two codes differed by a quarter in one of our tests. Real carriers in such a crystal may hop as small polarons, which are left out.", "The remaining notes are on the crystal's structure and ground state.", "In our tests on oxides, the gap in r²SCAN with a U missed measured ones by 0.5 eV on average, and was about as often too wide as too narrow.", "r²SCAN+U can choose the wrong magnetic order, or give one to a crystal that really has none."], "caution": "Some of these results are doubtful; see the notes after them.", "structure": {"cell": {"a": 7.211, "b": 7.954, "c": 7.12, "beta": 118.22}, "sites": [["Zn", "4e", 0, 0.3135, 0.25], ["Cr", "4a", 0, 0, 0], ["P", "4e", 0, 0.6479, 0.25], ["O", "4e", 0, 0.0842, 0.25], ["O", "8f", 0.0272, 0.2445, 0.5864], ["O", "8f", 0.1836, 0.4806, 0.8592]], "relaxed_in": "r²SCAN+U (U = 1 eV on Cr)", "starting_structure": "a calculated one from the Materials Project"}, "values": {"electron_mass_mₑ": 2.5, "electron_masses_by_direction_mₑ": {"at 3° from the normal to the bc plane": 1.3, "along b": 2.9, "at 3° from c": 11}, "electron_density_of_states_mass_mₑ": 2.9, "effective_density_of_conduction_states_at_300_K_per_cm3": 1.2e+20, "distance_to_the_next_conduction_band_of_its_spin_eV": 0.18, "hole_mass_mₑ": 6.7, "hole_masses_by_direction_mₑ": {"at 2° from c": 2.5, "at 2° from the normal to the bc plane": 39, "along b": 41}, "hole_density_of_states_mass_mₑ": 13, "effective_density_of_valence_states_at_300_K_per_cm3": 1.2e+21, "distance_to_the_next_valence_band_of_its_spin_eV": 0.0}, "ground_state": {"method": "r²SCAN+U", "program": "dft", "energy_above_hull_meV_per_atom": 54, "magnetic_order": "antiferromagnetic"}, "notes_on_the_results": {"notes": ["The magnetic cell is twice as large as the crystal's primitive cell. That folds the bands, so the next band can be the same one, brought from another wavevector.", "The remaining notes are on the crystal's structure and ground state.", "The crystal's relaxation began in space group Cc with 16 atoms in the primitive cell, and ended within 0.03 Å of the higher symmetry of space group C2/c."], "on_the_method": {"known_error": "We have no test on magnets or on bands as narrow as its holes', whose masses depend strongly on the functional and the U, and whose real carriers often hop as small polarons."}}, "run_times": {"this_property": ["r²SCAN+U single point with band energies, 6 runs (32 atoms, 120 k-points, spin-polarised): from 31 s (bands at 1 k-point) to 5.2 min (bands at 320 k-points) on 16 vCPUs (AMD EPYC), summing to 17 min.", "BoltzTraP2, band interpolation and Boltzmann transport (32 atoms, 10 bands, 560 irreducible k-points): 7 s on 4 vCPUs (Intel Xeon).", "Together these used 4.6 vCPU-hours."]}}